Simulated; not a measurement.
{"formula": "CuGeSiP3", "space_group": "Cm", "property": "plasma frequency and Fermi velocity", "method": {"name": "r²SCAN", "program": "The DFT code and BoltzTraP2 26.3.1", "known_error": "In our tests on 28 metals, its plasma frequencies missed the measured ones by 13% in the median and were mostly too high, most of all in the magnets Fe and FeSn, at 1.7 and 2.6 times the measured."}, "notes": ["BoltzTraP2 interpolated the bands from 1352 irreducible k-points. The sums over the Fermi surface are at 300 K, without spin–orbit coupling. The plasma frequency is Drude's, unscreened. All electrons are taken to have one mean free path λ, which isn't calculated. Correlations that make electrons heavier are left out."], "caution": "Some of these results are doubtful; see the notes after them.", "structure": {"cell": {"a": 12.36, "b": 3.731, "c": 5.319, "beta": 115.37}, "sites": [["Cu", "2a", 0, 0, 0], ["Ge", "2a", 0.3353, 0, 0.3242], ["Si", "2a", 0.6615, 0, 0.6481], ["P", "2a", 0.161, 0, 0.9026], ["P", "2a", 0.503, 0, 0.2409], ["P", "2a", 0.8333, 0, 0.5939]], "relaxed_in": "r²SCAN", "starting_structure": "a calculated one from the Open Quantum Materials Database"}, "values": {"plasma_frequency_eV": 0.55, "rms_fermi_velocity_1e5_m_per_s": 2.42, "resistivity_times_mean_free_path_1e-16_ohm_m2": 428, "lowest_plasma_frequency_eV": 0.3, "highest_plasma_frequency_eV": 0.82, "resistivity_times_mean_free_path_along_best_axis_1e-16_ohm_m2": 209, "resistivity_times_mean_free_path_along_worst_axis_1e-16_ohm_m2": null}, "ground_state": {"method": "r²SCAN", "program": "dft", "energy_above_hull_meV_per_atom": 7, "magnetic_order": "none"}, "notes_on_the_results": {"notes": ["The plasma frequency is 0.82 eV along b, 0.40 at 9° from a and 0.30 at 9° from the normal to the ab plane, with a root mean square of 0.55.", "The resistivity times λ is 209 × 10⁻¹⁶ Ω m² along b, 765 at 16° from a and 1100 at 16° from the normal to the ab plane, with a harmonic mean of 428. A product of over 999 isn't given as a value, since it is only rough, and the k-mesh's noise can make it far too low.", "In this method it has few carriers, whose number rests on a slight overlap of the bands, so these figures are only rough.", "The remaining notes are on the crystal's structure and ground state.", "The ground state's bands, in r²SCAN, touch or overlap only slightly, and that functional can close a real gap."]}, "run_times": {"this_property": ["r²SCAN single point with band energies (6 atoms, 384 k-points, bands at 176 k-points): 21 s on 4 vCPUs (AMD EPYC).", "r²SCAN single point with band energies, 4 runs (6 atoms, 384 k-points): from 9 s (bands at 524 k-points) to 20 s (bands at 1,352 k-points) on 16 vCPUs, summing to 56 s.", "BoltzTraP2, band interpolation and Boltzmann transport, 3 runs (6 atoms, 3 bands): from 3 s (176 irreducible k-points) to 7 s (1,352 irreducible k-points) on 4 vCPUs (AMD EPYC), summing to 13 s.", "Together these used 17 vCPU-minutes."]}}